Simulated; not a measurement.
{"formula": "LiTaO3", "space_group": "R-3c", "property": "shifts of the vibrations at Γ with pressure", "method": {"name": "harmonic modes at Γ, from force constants by perturbation theory in r²SCAN, in cells with 2% less and more volume, with the shape and atoms relaxed", "program": "The DFT code, with our own scripts for the modes and their slopes", "known_error": "In our tests on 14 insulators without moments, half of 62 measured slopes, all under 10 cm⁻¹ per GPa, were met within 0.4, and nine in ten within 1.1."}, "notes": ["A Grüneisen parameter is −d ln ν/d ln V, and a slope is that times the frequency over the bulk modulus, both at zero pressure and 0 K.", "A line whose frequency is imaginary or zero is given no shift.", "In our tests, two codes' Grüneisen parameters differed by up to 0.15 for lines above 170 cm⁻¹, and mostly by up to 0.4 for those from 90 to 150, and none under 90 was compared. For a line near 90 cm⁻¹ that pressure softens fast, they were −5.9 and −4.4.", "Polar modes are taken at their transverse frequencies.", "A negative frequency is an imaginary one.", "The values leave out spin–orbit coupling.", "The remaining notes are on the crystal's structure and ground state.", "In a wide-gap oxide of Ti, V, Nb, Ta, Mo or W, the gap in r²SCAN is typically 0 to 15% below the measured edge of absorption, by our tests."], "caution": "Some of these results are doubtful; see the notes after them.", "structure": {"cell": {"a": 5.181, "c": 13.685}, "sites": [["Li", "6a", 0, 0, 0.25], ["Ta", "6b", 0, 0, 0], ["O", "18e", 0.379, 0, 0.25]], "relaxed_in": "r²SCAN", "starting_structure": "a calculated one from the Open Quantum Materials Database"}, "values": {"highest_mode_slope_cm-1_per_GPa": null, "highest_mode_gruneisen_parameter": null, "least_gruneisen_parameter_of_modes_from_50_cm-1": null, "modes": [{"frequency_cm-1": -173, "symmetry": "A2u", "allowed_in": "infrared", "gruneisen_parameter": null, "slope_cm-1_per_GPa": null, "kinetic_energy_and_motion": "Li 57%, O 41%"}, {"frequency_cm-1": -94, "symmetry": "A2g", "allowed_in": "neither Raman nor infrared", "gruneisen_parameter": null, "slope_cm-1_per_GPa": null, "kinetic_energy_and_motion": "Li 93%"}, {"frequency_cm-1": 101, "symmetry": "Eu", "allowed_in": "infrared", "gruneisen_parameter": null, "slope_cm-1_per_GPa": null, "kinetic_energy_and_motion": "Ta 59%, O 40%"}, {"frequency_cm-1": 145, "symmetry": "A2u", "allowed_in": "infrared", "gruneisen_parameter": null, "slope_cm-1_per_GPa": null, "kinetic_energy_and_motion": "O 40%, Li 39%, Ta 20%"}, {"frequency_cm-1": 192, "symmetry": "Eg", "allowed_in": "Raman", "gruneisen_parameter": null, "slope_cm-1_per_GPa": null, "kinetic_energy_and_motion": "O 94%"}, {"frequency_cm-1": 203, "symmetry": "Eu", "allowed_in": "infrared", "gruneisen_parameter": null, "slope_cm-1_per_GPa": null, "kinetic_energy_and_motion": "O 86%"}, {"frequency_cm-1": 236, "symmetry": "A1u", "allowed_in": "neither Raman nor infrared", "gruneisen_parameter": null, "slope_cm-1_per_GPa": null, "kinetic_energy_and_motion": "Ta 87%"}, {"frequency_cm-1": 325, "symmetry": "Eu", "allowed_in": "infrared", "gruneisen_parameter": null, "slope_cm-1_per_GPa": null, "kinetic_energy_and_motion": "Ta 54%, O 38%"}, {"frequency_cm-1": 396, "symmetry": "A1g", "allowed_in": "Raman", "gruneisen_parameter": null, "slope_cm-1_per_GPa": null, "kinetic_energy_and_motion": "O 100%"}, {"frequency_cm-1": 398, "symmetry": "A1u", "allowed_in": "neither Raman nor infrared", "gruneisen_parameter": null, "slope_cm-1_per_GPa": null, "kinetic_energy_and_motion": "O 87%"}, {"frequency_cm-1": 432, "symmetry": "Eg", "allowed_in": "Raman", "gruneisen_parameter": null, "slope_cm-1_per_GPa": null, "kinetic_energy_and_motion": "Li 82%, O 18%; stretches Li–O"}, {"frequency_cm-1": 438, "symmetry": "A2g", "allowed_in": "neither Raman nor infrared", "gruneisen_parameter": null, "slope_cm-1_per_GPa": null, "kinetic_energy_and_motion": "O 93%"}, {"frequency_cm-1": 441, "symmetry": "Eu", "allowed_in": "infrared", "gruneisen_parameter": null, "slope_cm-1_per_GPa": null, "kinetic_energy_and_motion": "Li 84%, O 16%; stretches Li–O"}, {"frequency_cm-1": 497, "symmetry": "Eg", "allowed_in": "Raman", "gruneisen_parameter": null, "slope_cm-1_per_GPa": null, "kinetic_energy_and_motion": "O 88%; stretches Li–O"}, {"frequency_cm-1": 517, "symmetry": "A2u", "allowed_in": "infrared", "gruneisen_parameter": null, "slope_cm-1_per_GPa": null, "kinetic_energy_and_motion": "O 99%; stretches Ta–O"}, {"frequency_cm-1": 559, "symmetry": "Eu", "allowed_in": "infrared", "gruneisen_parameter": null, "slope_cm-1_per_GPa": null, "kinetic_energy_and_motion": "O 100%; stretches Ta–O"}, {"frequency_cm-1": 632, "symmetry": "Eg", "allowed_in": "Raman", "gruneisen_parameter": null, "slope_cm-1_per_GPa": null, "kinetic_energy_and_motion": "O 100%; stretches Ta–O"}, {"frequency_cm-1": 917, "symmetry": "A2g", "allowed_in": "neither Raman nor infrared", "gruneisen_parameter": null, "slope_cm-1_per_GPa": null, "kinetic_energy_and_motion": "O 100%; stretches Ta–O"}], "bulk_modulus_GPa": 165, "percent_change_of_axes_for_1_percent_of_volume": {"a": 0.36, "c": 0.28}}, "measured": ["Measured on LiTaO3 (trigonal, R3c): bulk modulus 126.36 GPa (298 K, Hill average of measured adiabatic single-crystal elastic constants).", "Measured on LiTaO3 (R3c): bulk modulus 124.6 GPa (single crystal, 298 K, constant E, Reuss value from measured single-crystal elastic constants)."], "ground_state": {"method": "r²SCAN", "program": "dft", "energy_above_hull_meV_per_atom": 17, "magnetic_order": "none"}, "repeats": [{"of": "the vibrations' shifts with pressure", "report": ["Where the record gives no value, any figure that this repeat has for it isn't a value either.", "There is no shift to repeat."]}], "notes_on_the_results": {"notes": ["An imaginary frequency means that in r²SCAN the crystal would distort along that vibration. Moving the atoms along the vibration at 173i cm⁻¹ would lower the space group to R3c.", "No shift counts as a value, since the structure is unstable as calculated.", "Its harmonic spectrum, by frozen waves, has a mode of 172i cm⁻¹ at Γ, so the crystal may distort at 0 K, and all of this is for the undistorted structure.", "The remaining notes are on the crystal's structure and ground state.", "The crystal lies 17 meV per atom above another structure of this formula, a measured one (COD 2101846) in space group R3c."]}, "run_times": {"this_property": ["r²SCAN relaxation in a fixed cell, 5 runs (10 atoms, 7×7×7 k-mesh): from 6 s (1 step) to 8 s (3 steps) on 16 vCPUs, summing to 33 s.", "r²SCAN DFPT Γ-point phonons with their ground state, 3 runs (10 atoms, 108 k-points): 17 to 28 s each on 16 vCPUs (Intel Xeon), summing to 63 s.", "Together these used 26 vCPU-minutes."]}}